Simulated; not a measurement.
{"formula": "PaU2PuAs4", "space_group": "P2/m", "property": "band gap", "method": {"name": "HSE06, without phonons or spin–orbit coupling", "program": "dft", "known_error": "In our tests HSE06 closed several narrow gaps, of up to 0.3 eV, and an optical one of 0.75 eV. A zero can also be false where the real crystal has a lower symmetry."}, "notes": ["The run keeps the crystal's symmetry, so it could miss a gap that needs orbitals or charges to order.", "The remaining notes are on the crystal's structure and ground state.", "Few compounds of Pa have been made, so a missing competing phase is likelier than usual.", "A partly filled 5f shell has several states in r²SCAN, and a calculation can end in one that is up to 0.1 eV per atom above the lowest, with another gap and another ranking of the magnetic orders. In our tests, r²SCAN's volumes for metals with moments on uranium, plutonium or americium ran from 6% too small to 15% too large.", "r²SCAN can give a metal moments that are too large, or that the real one lacks, and can choose the wrong order."], "caution": "The crystal's structure or ground state is in some doubt; see the notes after the results.", "values": {"band_gap_eV": 0.0}, "structure": {"cell": {"a": 7.083, "b": 4.084, "c": 7.377, "beta": 108.59}, "sites": [["Pa", "1a", 0, 0, 0], ["U", "1f", 0, 0.5, 0.5], ["U", "1g", 0.5, 0, 0.5], ["Pu", "1e", 0.5, 0.5, 0], ["As", "2m", 0.2464, 0, 0.7494], ["As", "2n", 0.2472, 0.5, 0.2489]], "relaxed_in": "r²SCAN", "starting_structure": "a calculated one from the Alexandria database"}, "ground_state": {"method": "r²SCAN", "program": "dft", "energy_above_hull_meV_per_atom": 11, "band_gap_eV": 0.0, "band_gap_with_spin_orbit_eV": 0.0, "magnetic_order": "ferrimagnetic"}, "notes_on_the_results": {"notes": ["Neither spin has a gap at the Fermi level in HSE06.", "The remaining notes are on the crystal's structure and ground state.", "The ground state's moments on protactinium, uranium and plutonium are the spins alone, without the orbital moments that spin–orbit coupling brings. The real moments on protactinium, uranium and plutonium, and their order, may be quite different, and in many such metals they vanish.", "DFT can miss strong correlation in the 5f bands of protactinium, uranium and plutonium, so the real states at the Fermi level may be quite different.", "Spin–orbit coupling takes the ground state's density of states at the Fermi level from 0.76 to 0.57 per eV per atom. So large a change may come from a sharp peak, and is then unreliable."]}, "run_times": {"this_property": ["HSE06 single point with band energies (8 atoms, 80 k-points, bands at 10 k-points, spin-polarised): 23 min on 16 vCPUs (Intel Xeon).", "PBEsol+U single point, 3 runs (8 atoms, 12 k-points, spin-polarised): 26 s to 2.8 min each on 4 vCPUs (Intel Xeon), summing to 3.8 min.", "PBEsol+U search for the lowest filling of the orbitals (8 atoms, 12 k-points, spin-polarised, light settings): 6.1 min on 4 vCPUs (Intel Xeon).", "HSE06 single point with band energies, with its SCF unconverged, 6 runs (8 atoms, 80 k-points, bands at 10 k-points, spin-polarised): 3.5 to 14 min each on 16 vCPUs (Intel Xeon), summing to 39 min.", "Together these used 17 vCPU-hours."]}}